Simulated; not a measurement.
{"formula": "Ti4CrBi2", "space_group": "I4/mcm", "property": "magnetic ordering temperature, exchange couplings and magnons", "method": {"name": "r²SCAN linear response, with a classical Monte Carlo", "program": "The DFT code and UppASD 6.0.2"}, "notes": ["The spins are turned slightly, with all the electrons free to relax, and the energy is mapped on E = −Σ J e·e over pairs of unit vectors, so a positive J favours parallel spins.", "The Curie–Weiss temperature is much rougher than an ordering temperature, and can have the wrong sign where couplings compete.", "A coupling's neighbours are the number of such pairs that an atom of its first site has, on average.", "The values leave out spin–orbit coupling.", "The remaining notes are on the crystal's structure and ground state.", "r²SCAN can give a metal moments that are too large, or that the real one lacks, and can choose the wrong order."], "caution": "Some of these results are doubtful; see the notes after them.", "structure": {"cell": {"a": 10.515, "c": 5.113}, "sites": [["Ti", "16k", 0.079, 0.1925, 0], ["Cr", "4a", 0, 0, 0.25], ["Bi", "8h", 0.1416, 0.6416, 0]], "relaxed_in": "r²SCAN", "starting_structure": "a calculated one from the Materials Project"}, "values": {"curie_temperature_K": 115, "mean_field_temperature_K": 270, "curie_weiss_temperature_K": 270, "model_keeps_the_order": true, "magnon_bandwidth_meV": 225, "mean_spins_by_hirshfeld_partitioning_μB": {"Cr": 1.12}, "chief_couplings": [{"pair": "Cr–Cr", "distance_Å": 2.56, "neighbours": 2, "J_meV": 29.6}, {"pair": "Cr–Cr", "distance_Å": 5.11, "neighbours": 2, "J_meV": 1.8}, {"pair": "Cr–Cr", "distance_Å": 7.44, "neighbours": 4, "J_meV": 0.6}, {"pair": "Cr–Cr", "distance_Å": 7.86, "neighbours": 8, "J_meV": 0.9}, {"pair": "Cr–Cr", "distance_Å": 9.02, "neighbours": 8, "J_meV": 0.43}]}, "ground_state": {"method": "r²SCAN", "program": "dft", "energy_above_hull_meV_per_atom": 0, "magnetic_order": "ferrimagnetic"}, "notes_on_the_results": {"notes": ["In this calculation it is a metal. The moment on Ti (0.33 μB) counts as induced, and not as a spin. Induced moments are by Hirshfeld's partitioning. The spins of Cr are given the atoms' own moments, by Hirshfeld's partitioning, since the DFT code's figure for the moment that turns with each is much smaller, or of the other sign. The magnons depend on that choice, and are rough.", "All of one atom's couplings add up to: Cr +69.9 meV. The model fades them out between 12 and 24 Å, and each sum is of the faded ones, though the chief couplings are given whole.", "This order isn't quite stable in the model, but cooling it in UppASD finds nothing that is lower by a thousandth of its energy. But the DFT code, with all the couplings that its k-mesh gives and none faded out, warned that the order is unstable. So it is doubtful that the order holds, though the model keeps it.", "In one direction its order has next to no stiffness, since its layers or chains are hardly coupled or since couplings cancel, and a lone layer or chain of such spins never quite orders. So the Monte Carlo's figure is only an estimate: the temperature at which the order spreads across the finite sample that was simulated, or across one of its layers. Whether and where the real crystal orders would depend on its anisotropy and on quantum fluctuations, which are left out.", "The magnons are from linear spin-wave theory without anisotropy, and some spins twist almost freely, at least in one direction, so no stiffness is given for the long waves. The higher magnons would be broadened by the electrons' spin flips. The model holds these small moments at a fixed size, so its magnons may be far off.", "The response is on a k-mesh of 360 points, with a smearing of 0.1 eV.", "Moments this small change their size as they turn, which the model leaves out, so the temperatures may be wrong by a factor of two or more.", "A metal's distant couplings converge slowly. In our test on 142 metals of up to 16 atoms, by the force theorem, a k-mesh 1.5 times as fine, with the couplings faded out by 36 Å, changed the mean-field temperature by a median 1%. It changed those stiffnesses and magnon speeds that we would give as values by a median 3%, and one in ten by over 14%, and it reversed the order's stability against small turns in 9 of the metals."]}, "run_times": {"this_property": ["r²SCAN single point (14 atoms, 48 k-points, spin-polarised, light settings): 20 s on 4 vCPUs (AMD EPYC).", "r²SCAN single point with exchange couplings (14 atoms, 360 k-points, spin-polarised): 5.3 min on 16 vCPUs (Intel Xeon).", "UppASD, classical Heisenberg Monte Carlo temperature scan with the model's ground state and spin waves (2 spins and 406 couplings per cell, supercells of some thousands of spins): 6.1 min on 2 vCPUs (AMD EPYC).", "Together these used 98 vCPU-minutes."]}}